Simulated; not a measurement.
{"formula": "ZnIn2SnP4", "space_group": "I-42m", "property": "point defect", "of": {"defect": "Zn vacancy"}, "method": {"name": "DD-RSH-CAM supercell at one k-point, with the atoms held where r²SCAN left them after a search in PBEsol, and corrected for its size", "program": "VASP 6.6.1, with our DFT code for the band gap and the permittivities, and pydefect 0.10.1 for the correction", "known_error": "This sort of defect wasn't checked systematically, but donors' levels deeper than 0.1 eV were 0.4 eV from measured ones on average, and anion vacancies' 0.2 eV."}, "notes": ["VASP then ran DD-RSH-CAM on six of the defect's structures and on the perfect cell, with the atoms held. Those are the states that were stable in r²SCAN or might become so, and the hybrid hasn't tested any other charge. The valence-band top is the perfect cell's highest level, moved by r²SCAN's step from its k-point to the true top, and the gap of 1.5 eV is DD-RSH-CAM's by our DFT code. These values leave out spin–orbit coupling, which narrows the ground state's gap by 0.03 eV. DD-RSH-CAM's share of exact exchange falls from 100% at short range to 10% at long range, which is the inverse of the crystal's electronic permittivity, and is half way between at 0.4 Å.", "At a charge of 0 or above, the vacancy's holes can bond the anions around it in many ways. So further starting structures brought those anions together, or moved one towards the empty site. The most promising new structures, if any, were also relaxed in r²SCAN, and count where it finds them clearly lower. A still lower one isn't ruled out."], "caution": "Some of these results are doubtful; see the notes after them.", "structure": {"cell": {"a": 5.775, "c": 11.587}, "sites": [["Zn", "2a", 0, 0, 0], ["In", "4d", 0, 0.5, 0.25], ["Sn", "2b", 0, 0, 0.5], ["P", "8i", 0.2401, 0.2401, 0.1189]], "relaxed_in": "r²SCAN", "starting_structure": "a calculated one, made by putting other elements into a structure from the Materials Project or the Crystallography Open Database and relaxing it with the learned potential PET-OMat"}, "values": {"host_band_gap_eV": 1.52, "stable_charges": [2, 0, -2], "further_charges_may_be_stable": true, "transition_levels": [{"charges": "+2/0", "above_valence_band_eV": null, "below_conduction_band_eV": null}, {"charges": "0/-2", "above_valence_band_eV": 0.68, "below_conduction_band_eV": 0.84}]}, "ground_state": {"method": "r²SCAN", "program": "our DFT code", "energy_above_hull_meV_per_atom": 8, "magnetic_order": "none"}, "notes_on_the_results": {"notes": ["Charges from +4 to −2 were calculated, in a supercell of 48 atoms whose images lie 10.8 Å apart. There, at one mean-value k-point, away from Γ, VASP relaxed 40 defect structures with PBEsol, and then, with r²SCAN, the best at each charge that the defect held. A relaxation stops, often at its first step in the second functional, once it is predicted to gain under 4 meV more in the first or 8 meV in the second, and that gain is counted. One that runs out of steps may have up to 50 meV left. The size correction (after Kumagai and Oba) uses a static permittivity of 12.8.", "A hybrid can put a charge's structures and spins in another order than r²SCAN does, and tends to favour bonds between anions. So any other one that r²SCAN had relaxed was to be repeated too, if by r²SCAN's differences of energy it would come within 0.2 eV of being stable in DD-RSH-CAM, within 0.5 eV at a charge that DD-RSH-CAM hadn't yet run, or within 0.8 eV where it has more such bonds than r²SCAN's choice. None came so near.", "As the Fermi level rises through the gap, the defect's charge goes from +2 to 0, then −2. (0/−2) lies 0.68 eV above the valence-band top and 0.84 eV below the conduction-band bottom. It takes more than one electron at once (negative U), and there the charge −1 lies 0.55 eV higher by a hydrogen-like estimate.", "At a charge of −2, its 4 nearest P (at first 2.40 Å away) move about 0.15 Å inwards. At a charge of 0, one P atom nearby moves 2.4 Å, into the empty site, and then has 3 P at 2.26 to 2.31 Å. At a charge of +2, one P atom nearby moves 2.4 Å, into the empty site, and then has 3 P at 2.25 to 2.29 Å.", "At a charge of 0 and +2 it has in effect become P on Zn's site beside a vacancy of P. No barrier to that change was calculated, so a plain vacancy may persist, with other levels. Only the nearest neighbours are listed, so longer bonds may be left out.", "The study in r²SCAN has these doubts, which the hybrid hasn't tested. With the Fermi level at the valence-band top, In on Zn's site and a distant vacancy of In together cost 0.8 eV less, so there this vacancy may turn into such a pair.", "Separate calculations, on this crystal or similar ones, suggest that, at a charge of +4, +3 or +2, the vacancy may have a lower structure than this search found. So the values that this is estimated to change most aren't given, and others may be off by some tenths of an eV. The other values and notes are for the structures that were found, which may persist behind a barrier that wasn't calculated.", "The remaining notes are on the crystal's structure and ground state.", "At its size, the gap in r²SCAN is typically 20 to 40% too narrow, by our tests, and can be under half the real one."]}, "run_times": {"this_property": ["Our DFT code, r²SCAN DFPT permittivity and Born charges with their ground state (8 atoms, 147 k-points, 8×8×8 k-mesh for the density and further k-points of its own for the field's response): 76 s on 16 vCPUs (AMD EPYC).", "Our DFT code, RPA@r²SCAN dielectric matrix at one q-point with its ground state (8 atoms, 4 k-points, 806 empty bands, 150 eV screening cutoff): 12 s on 16 vCPUs (AMD EPYC).", "Our DFT code, DD-RSH-CAM single point (8 atoms, 75 k-points): 26 s on 16 vCPUs (AMD EPYC).", "Our DFT code, DD-RSH-CAM's screened stand-in single point with band energies (8 atoms, 75 k-points, bands at 3 k-points): 81 s on 16 vCPUs (AMD EPYC).", "Our DFT code, r²SCAN single point (8 atoms, 75 k-points): 7 s on 4 vCPUs (AMD EPYC).", "Our DFT code, HSE06 single point with band energies (8 atoms, 75 k-points, bands at 3 k-points): 55 s on 16 vCPUs (AMD EPYC).", "Our DFT code, r²SCAN single point with band energies (8 atoms, 5×5×5 k-mesh, bands at 4 k-points): 8 s on 4 vCPUs (AMD EPYC).", "Our DFT code, r²SCAN DFPT Γ-point phonons, permittivity and Born charges with their ground state (8 atoms, 147 k-points, 8×8×8 k-mesh for the density and further k-points of its own for the field's response): 92 s on 16 vCPUs (AMD EPYC).", "pydefect, finite-size charge corrections, 44 runs: 2 to 3 s each on 4 vCPUs (AMD EPYC), summing to 1.9 min.", "Its runs, timed or not, include those on the perfect crystal, and the semilocal search for the defect's structures."]}}